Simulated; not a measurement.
{"molecule": "InH(NH2)", "what": "The cross section and rate for the ionisation of amidohydridoindium by electrons, with its polarisability, in the gas", "formula": "H3InN", "ligands": {"NH2": "amido"}, "about": "Each species is calculated as one molecule in vacuum, in its lowest form found. Molecules are chosen to fill series, and some have never been made.", "series": ["The ions of MH(NH2), in the gas", "The ions of In(NH2)X, in the gas", "The ions of InHX, in the gas", "The ions of InHₙ(NH2), in the gas", "The ions of InH₂₋ₙ(NH2)ₙ, in the gas", "The ions of InH(NH2)ₙ, in the gas"], "method": {"structure": "The lowest form found of the neutral, a doublet, from starts that the learned potential OrbMol-v2 proposed. It was relaxed in ωB97X-D3(BJ), in PySCF.", "cross_section": "The binary-encounter-Bethe (BEB) model of Kim and Rudd (Phys. Rev. A 50, 3954), a formula with no fitted constant, on the binding and kinetic energies of Hartree–Fock orbitals from PySCF 2.15.1. Those are in def2-TZVP. The level with the largest share (100%) of the orbital that ωB97X-D3(BJ)'s ion lacks is moved to ωB97M-V's vertical ionisation energy, as is any that lies above that, and the others keep Hartree–Fock's energies, which are often too deep. The rates depend strongly on those levels, so they're rougher than the peak. It's the total over all the ions that a collision gives, but leaves out excitation followed by autoionisation. Orbitals of like energies are listed together. Atoms beyond Ne have that basis uncontracted, and SBKJC core potentials, after Huo and Kim (Chem. Phys. Lett. 319, 576). Ionisation from those cores is left out.", "on_G₀W₀'s_levels": "The same sum, on ωB97X-D3(BJ)'s orbitals in that basis, with their binding energies from PySCF's G₀W₀ (density-fitted, by analytic continuation), and with no level moved. Each estimates a band of the photoelectron spectrum, without spin–orbit coupling, though beyond about 20 eV a real band often breaks up into satellites. Levels that DFT puts deeper than 40 eV only keep DFT's energies, and are marked so. A level's make-up is Löwdin's, in the free atoms' orbitals. Each spin has levels of its own, which only roughly stand for the ion's multiplets.", "dipole_and_polarisability": "ωB97M-V without its VV10 term, in PySCF, with all electrons in x2c-TZVPPall and diffuse functions. The polarisability is the electronic part alone, from the dipole in small static fields."}, "checks_against_measurements": ["On 13 measured peak cross sections of main-group molecules (etchants, CO2 and halides of Si, Ga, Ge and Sn), BEB on Hartree–Fock's levels is off by a mean of 1.54 Å² (20.6%), and it misses the limits that were set beforehand (20% in values, 50% in their differences, and 85% of those with the right sign). Its mean signed error is -9.8%, and its largest is 3.71 Å². Its differences between related molecules are 38% off, and 10 of the 11 that are clearly not zero have the right sign. On those 13, BEB on G₀W₀'s levels is off by 22.7%, and misses the limits too. On 7 more (alcohols, oxides of nitrogen and C2H2), which are too few to judge, the two are off by 12.5% and 20.6%, or 16.1% and 19.5% with a rough value for SiMe4.", "The rates, and the cross sections away from the peak, aren't checked.", "On 240 measured photoelectron bands up to 20 eV, of 50 small closed-shell molecules with no metal (matched in order), G₀W₀ is off by a mean of 0.24 eV (1.6%) and at most 1.0 eV, which passes the limit of 3% that was set beforehand. On 58 measured first bands of closed shells, many with heavy atoms, G₀W₀ is off by a mean of 0.15 eV (1.3%) and at most 0.5 eV, which passes the limit of 3% that was set beforehand. Radicals' aren't checked.", "On 16 measured polarisabilities (of hydrides, halides, three metallocenes and OsO4), ωB97M-V is off by a mean of 0.31 Å³ (3.6%), which passes the limit of 6% that was set beforehand, as do its trends. It had no case like this one, so this counts as unchecked."], "vertical_ionisation_energy_eV": {"ωB97M-V": 7.74, "PBE0-D3(BJ)": 7.76, "r²SCAN-D4": 7.84, "B2GP-PLYP-D3(BJ)": 7.75, "CCSD(T)": 7.72}, "Hartree–Fock_orbitals_[binding_eV,kinetic_eV,electrons]": [[8.0, 18.8, 1, "moved to the ionisation energy"], [10.2, 38.2, 2], [11.3, 25.9, 1], [12.3, 28.7, 1], [14.5, 32.2, 1], [15.4, 28.7, 1], [16.8, 35.3, 2], [27.2, 109.1, 2], [27.7, 122.1, 8], [29.9, 61.2, 2], [97.2, 89.6, 6], [144.4, 59.7, 2], [422.2, 601.9, 2]], "BEB_cross_section_Å²": {"8 eV": 0.0427, "10 eV": 0.383, "12 eV": 0.929, "15 eV": 1.89, "20 eV": 3.42, "30 eV": 5.31, "50 eV": 6.99, "70 eV": 7.33, "100 eV": 7.13, "200 eV": 5.81, "500 eV": 3.56, "1000 eV": 2.21}, "its_peak": {"eV": 73, "Å²": 7.33}, "BEB_rate_coefficient_for_Maxwellian_electrons_m³_per_s": {"kT = 2 eV": {"value": 5e-16, "with_the_methods'_highest_and_lowest_ionisation_energies": [4.7e-16, 5e-16]}, "kT = 3 eV": {"value": 2.8e-15, "with_the_methods'_highest_and_lowest_ionisation_energies": [2.7e-15, 2.9e-15]}, "kT = 5 eV": {"value": 1.4e-14, "with_the_methods'_highest_and_lowest_ionisation_energies": [1.4e-14, 1.4e-14]}, "kT = 10 eV": {"value": 5.9e-14, "with_the_methods'_highest_and_lowest_ionisation_energies": [5.8e-14, 5.9e-14]}}, "on_G₀W₀'s_levels": {"G₀W₀_levels_[binding_eV,kinetic_eV,electrons,make-up]": [[7.8, 21.1, 1, "42% In 5p, 29% In 5s"], [9.3, 39.3, 2, "89% N 2p"], [10.9, 29.9, 1, "40% H 1s, 28% N 2p"], [11.6, 32.2, 1, "40% H 1s, 32% N 2p"], [13.8, 30.0, 1, "43% N 2p, 36% In 5s"], [14.4, 27.8, 1, "42% In 5s, 37% N 2p"], [15.8, 36.3, 2, "64% N 2p, 33% H 1s"], [24.0, 113.5, 3, "87% In 4d"], [24.5, 120.6, 7, "99% In 4d"], [25.9, 59.1, 2, "55% N 2s, 24% H 1s"], [84.9, 89.9, 6, "100% In 4p", "DFT's"], [128.0, 60.5, 2, "99% In 4s", "DFT's"], [391.1, 601.4, 2, "100% N 1s", "DFT's"]], "BEB_cross_section_Å²": {"8 eV": 0.0283, "10 eV": 0.435, "12 eV": 1.08, "15 eV": 2.14, "20 eV": 3.79, "30 eV": 5.93, "50 eV": 7.75, "70 eV": 8.11, "100 eV": 7.89, "200 eV": 6.42, "500 eV": 3.92, "1000 eV": 2.43}, "its_peak": {"eV": 72, "Å²": 8.11}, "BEB_rate_coefficient_for_Maxwellian_electrons_m³_per_s": {"kT = 2 eV": 5.5e-16, "kT = 3 eV": 3.2e-15, "kT = 5 eV": 1.6e-14, "kT = 10 eV": 6.5e-14}, "agreement": "Its first level, at 7.81 eV, is 1% above ωB97M-V's vertical ionisation energy. Its peak is 11% above that on Hartree–Fock's levels, and its rate at kT = 3 eV is 11% above theirs."}, "in_ωB97M-V": {"dipole_moment_D": 0.68, "mean_polarisability_Å³": 8.38}, "atoms_in_ωB97X-D3(BJ)_Å": "In 0.000 0.000 0.000; H -0.808 -0.781 -1.342; N -1.188 0.800 1.433; H -2.159 0.542 1.527; H -0.828 1.155 2.304", "run_times": ["ωB97X-D3(BJ) relaxations of a neutral species, with its vibrations, and its single points in four functionals and with spin–orbit coupling, and its ions at that structure, its Hartree–Fock orbitals and its dipole in small fields, in PySCF (5 atoms): 148 s on 4 vCPUs (AMD EPYC).", "ωB97X-D3(BJ) single points of a neutral and its cation, with the neutral's Hartree–Fock orbitals and G0W0 levels, in PySCF (5 atoms): 19 s on 4 vCPUs (Intel Xeon)."]}